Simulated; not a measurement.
{"material": "amorphous SiO₂/largely crystalline HfO₂ with an oxide layer of Lu", "family": "dipole layers between amorphous silica and largely crystalline hafnia", "design": {"dopant": "Lu", "codopant": null, "share": 50}, "added_cations_1e14_per_cm2": {"Lu": 7.26}, "method": "Learned potentials made this structure. NEP89 quenched the two films, and PET-MAD relaxed them, and then, with every mass set to 25 u, melted the middle of the stack at 5000 K, held it at 3200 K for 4.5 ps, cooled it to 1400 K in 9 ps and then to 100 K, and relaxed it. r²SCAN at 500 eV (PAW, Γ point, dipole correction) then relaxed it for up to 12 steps, towards 0.12 eV/Å. Atoms tagged 0 stayed where the potentials put them, and those tagged 2 moved as one body. The undoped stacks' and crystalline oxides' values were calculated beforehand in the DFT code, with the same PAW files. A threshold shift is the vacuum step of a blank, which is the same stack with a layer of HfO₂, less this stack's.", "check_against_measurements": "This method missed its check: for six elements, differences between mean shifts were 0.32 V off, where 0.25 was allowed and predicting no change gives 0.44. That supports a large change's direction, and not its size. The other quantities are unchecked. No measured shift was compared for Lu.", "limits": "There is no silicon channel, gate metal or fixed charge, and the layer was put at the interface by hand. The potentials have no explicit long-range electrostatics. PET-MAD's energies favour large dipoles more than r²SCAN's do, so it probably exaggerates differences between layers. The slab's free faces can set its gap. The melt's height is fixed by an assumed volume for each oxide, which the added thickness mostly repeats.", "note": "This is one small glass. Its step scatters from glass to glass by 0.6 to 1.2 V, depending on the layer, so only the mean of many is a prediction. A state's shares are as the DFT code divides it among the atoms, and another division would give other shares.", "zero_of_the_shifts": "The blank only adds HfO₂ to HfO₂, which should shift nothing, yet its vacuum step lies 0.26 ± 0.05 V from that of the stack with no layer, for an unknown cause. So the zero of these shifts is unsure by about that much, and those from the blank were mostly more negative than the measured ones. This layer's mean shift is negative from the blank and positive from the stack with no layer, so the calculation doesn't show which way it moves a threshold.", "threshold_shift_of_all_cells_V": {"mean": -0.252, "standard_error": 0.076, "cells": 128, "mean_from_the_stack_with_no_layer": 0.013}, "r2SCAN": {"vacuum_step_hafnia_less_silica_eV": -1.178, "slab_gap_eV": 4.382, "highest_filled_state_shares": {"O": 0.93, "Si": 0.0, "Hf": 0.06, "Lu": 0.0}, "lowest_empty_state_shares": {"O": 0.4, "Si": 0.0, "Hf": 0.6, "Lu": 0.0}, "threshold_shift_V": -0.366, "largest_force_left_eV_per_angstrom": 0.269, "dopants": {"Lu": {"effective_coordination_number": 5.4, "oxygen_bond_angstrom": 2.225, "share_of_its_oxygens_on_Si": 0.68, "share_of_its_oxygens_on_Hf": 0.44}}, "Si_O_Si_bridges": 38, "oxygens_on_one_Si": 20, "O_O_bonds": 0}, "structure_from_the_learned_potentials": {"cell_angstrom": [10.5, 10.5, 29.0], "elements": "O Si Si Si O O O Si O O O O O O O Si O O Si Si O O Si O O Si O O Si O Si O Si O Si O O O Si O O O O O Si Si O O O Si O O O O Si O O Si O O O O O Si O Si O Si Si Si O O O O O Hf O Hf O O Hf Hf Hf Hf Hf O O O Hf O O O O Hf O Hf O O O O O O O O O O O O O Hf O Hf Hf O Hf Hf O O O O Hf Hf O O O Hf O O Hf O Hf Hf Hf O O O Hf O O O O Hf O O O O O O O O Lu Lu O Lu O O Lu O Lu O Lu Lu Lu O", "tags": "11101010011010101100010010001110100001111110111101101010100001010011101011112111111121212122222122121222122212212221111121112221112222112212212111111111111111111111", "positions_angstrom": [[3.922, 7.986, 12.361], [5.686, 9.571, 10.038], [5.362, 8.786, 12.764], [6.634, 8.382, 7.462], [7.893, 0.532, 16.535], [3.826, 2.789, 8.777], [5.768, 0.616, 10.28], [9.465, 2.589, 8.229], [0.504, 2.255, 7.766], [1.362, 6.929, 15.941], [2.031, 7.325, 10.051], [0.215, 10.23, 7.723], [6.946, 2.46, 14.812], [9.564, 5.928, 6.042], [4.111, 9.009, 9.99], [0.152, 10.073, 6.088], [1.446, 0.31, 16.774], [6.983, 3.392, 10.988], [8.408, 1.641, 5.793], [4.251, 2.934, 7.237], [5.741, 6.997, 7.464], [1.787, 9.303, 11.645], [5.97, 5.375, 7.384], [7.142, 5.053, 6.321], [9.31, 6.036, 12.764], [5.689, 0.572, 6.055], [8.088, 7.968, 6.918], [10.138, 7.206, 8.353], [8.436, 2.593, 11.195], [1.192, 1.478, 12.393], [6.295, 4.793, 10.436], [8.391, 1.663, 7.428], [3.633, 3.328, 10.273], [6.766, 9.087, 8.904], [2.854, 0.858, 6.1], [1.548, 0.157, 5.428], [4.211, 0.313, 5.385], [1.435, 0.886, 9.918], [0.397, 7.001, 9.821], [2.136, 2.116, 15.052], [4.674, 4.47, 10.732], [7.97, 1.362, 12.065], [2.012, 3.414, 10.502], [4.683, 4.481, 6.938], [0.459, 8.568, 12.325], [10.314, 4.99, 11.992], [6.364, 7.94, 13.739], [9.2, 2.32, 9.791], [3.076, 2.492, 6.175], [8.205, 1.787, 15.535], [0.077, 5.529, 10.455], [6.43, 4.784, 8.82], [10.154, 8.001, 10.905], [9.149, 4.119, 7.833], [2.635, 0.653, 15.669], [2.651, 0.53, 7.711], [6.287, 8.78, 11.379], [9.586, 7.378, 6.819], [9.504, 0.503, 5.394], [8.792, 3.213, 5.394], [6.974, 1.133, 5.204], [3.685, 1.992, 11.307], [6.045, 9.573, 6.549], [2.96, 8.385, 10.975], [5.433, 1.809, 7.091], [8.686, 4.574, 6.339], [0.092, 4.406, 15.406], [9.961, 3.956, 16.816], [1.978, 1.846, 11.107], [1.196, 0.878, 8.344], [9.586, 1.356, 14.856], [10.424, 8.464, 5.922], [8.408, 2.679, 19.909], [6.02, 5.249, 17.771], [9.745, 5.216, 17.799], [6.801, 7.436, 15.78], [9.982, 1.287, 21.981], [2.84, 4.201, 19.667], [4.742, 8.119, 19.99], [0.53, 3.028, 17.557], [4.661, 1.534, 18.205], [9.734, 4.363, 19.794], [9.916, 9.307, 19.682], [6.662, 8.903, 19.612], [6.482, 5.066, 23.369], [1.274, 2.694, 20.155], [4.733, 9.018, 23.734], [4.767, 2.729, 20.062], [4.733, 7.65, 22.263], [4.514, 4.041, 15.576], [2.977, 3.815, 21.783], [6.481, 6.533, 21.975], [9.985, 3.815, 21.786], [9.981, 5.064, 23.372], [2.98, 1.286, 21.978], [7.91, 1.264, 18.548], [4.729, 3.768, 23.734], [1.234, 9.014, 23.735], [7.327, 5.615, 15.37], [9.981, 6.534, 21.979], [6.419, 7.94, 17.811], [1.234, 3.767, 23.746], [1.231, 0.957, 23.796], [8.231, 0.961, 23.795], [10.202, 8.481, 17.899], [8.228, 6.212, 23.793], [6.489, 3.813, 21.786], [4.733, 0.959, 23.788], [4.675, 7.186, 15.986], [4.732, 2.4, 22.262], [6.489, 9.063, 21.78], [1.328, 1.363, 18.598], [1.231, 7.649, 22.261], [1.23, 6.211, 23.793], [8.232, 7.651, 22.261], [6.277, 4.256, 19.598], [8.154, 10.354, 19.927], [1.155, 7.897, 20.125], [2.637, 9.836, 14.759], [2.93, 8.035, 18.082], [9.982, 10.311, 23.366], [2.784, 9.126, 19.733], [1.104, 10.392, 19.976], [2.989, 2.828, 18.091], [2.983, 6.535, 21.979], [6.484, 10.314, 23.365], [9.984, 9.063, 21.779], [9.853, 0.614, 18.253], [6.331, 4.048, 16.127], [8.318, 7.902, 20.147], [1.231, 2.402, 22.27], [8.234, 2.404, 22.268], [2.981, 10.31, 23.365], [8.237, 3.769, 23.745], [4.589, 5.382, 19.836], [8.013, 5.205, 19.969], [2.98, 5.063, 23.37], [6.485, 1.285, 21.976], [8.73, 8.056, 15.571], [4.733, 6.211, 23.796], [8.235, 9.017, 23.736], [4.564, 6.764, 18.082], [2.981, 9.062, 21.778], [1.093, 5.246, 19.77], [6.918, 6.075, 11.107], [5.148, 10.295, 13.179], [1.015, 4.642, 12.977], [9.485, 3.548, 12.013], [6.086, 0.195, 18.717], [1.185, 7.494, 13.325], [2.591, 3.905, 16.267], [2.874, 7.819, 14.788], [2.916, 5.409, 17.857], [8.072, 7.608, 12.078], [9.618, 8.998, 13.078], [3.244, 0.409, 19.008], [0.446, 2.698, 13.82], [4.063, 0.966, 16.395], [5.86, 1.468, 12.162], [6.379, 2.748, 17.947], [10.181, 6.573, 14.712], [1.08, 6.79, 18.12], [9.885, 9.891, 16.312], [8.57, 3.08, 16.632]]}, "structure_after_r2SCAN": {"cell_angstrom": [10.5, 10.5, 29.0], "elements": "O Si Si Si O O O Si O O O O O O O Si O O Si Si O O Si O O Si O O Si O Si O Si O Si O O O Si O O O O O Si Si O O O Si O O O O Si O O Si O O O O O Si O Si O Si Si Si O O O O O Hf O Hf O O Hf Hf Hf Hf Hf O O O Hf O O O O Hf O Hf O O O O O O O O O O O O O Hf O Hf Hf O Hf Hf O O O O Hf Hf O O O Hf O O Hf O Hf Hf Hf O O O Hf O O O O Hf O O O O O O O O Lu Lu O Lu O O Lu O Lu O Lu Lu Lu O", "tags": "11101010011010101100010010001110100001111110111101101010100001010011101011112111111121212122222122121222122212212221111121112221112222112212212111111111111111111111", "positions_angstrom": [[3.75, 7.907, 12.304], [5.623, 9.569, 10.012], [5.156, 8.737, 12.705], [6.634, 8.382, 7.462], [7.381, 0.37, 16.213], [3.826, 2.789, 8.777], [5.683, 0.604, 10.295], [9.465, 2.589, 8.229], [0.504, 2.255, 7.766], [1.296, 6.274, 15.678], [1.933, 7.324, 10.02], [0.215, 10.23, 7.723], [6.43, 2.217, 14.408], [9.564, 5.928, 6.042], [4.027, 9.001, 9.968], [0.152, 10.073, 6.088], [0.93, 0.26, 16.492], [6.858, 3.411, 10.955], [8.408, 1.641, 5.793], [4.251, 2.934, 7.237], [5.741, 6.997, 7.464], [1.67, 9.274, 11.631], [5.97, 5.375, 7.384], [7.142, 5.053, 6.321], [9.106, 5.98, 12.671], [5.689, 0.572, 6.055], [8.088, 7.968, 6.918], [10.138, 7.206, 8.353], [8.272, 2.566, 11.106], [1.158, 1.455, 12.331], [6.216, 4.841, 10.426], [8.391, 1.663, 7.428], [3.592, 3.374, 10.25], [6.766, 9.087, 8.904], [2.854, 0.858, 6.1], [1.548, 0.157, 5.428], [4.211, 0.313, 5.385], [1.458, 0.883, 9.906], [0.307, 7.004, 9.837], [1.744, 2.049, 14.885], [4.583, 4.566, 10.678], [7.851, 1.344, 12.002], [1.967, 3.434, 10.47], [4.683, 4.481, 6.938], [0.315, 8.605, 12.315], [10.154, 4.965, 11.935], [6.129, 7.893, 13.693], [9.13, 2.287, 9.765], [3.076, 2.492, 6.175], [7.691, 1.612, 15.208], [0.01, 5.513, 10.439], [6.43, 4.784, 8.82], [10.031, 7.984, 10.915], [9.149, 4.119, 7.833], [2.182, 0.56, 15.435], [2.651, 0.53, 7.711], [6.153, 8.76, 11.37], [9.586, 7.378, 6.819], [9.504, 0.503, 5.394], [8.792, 3.213, 5.394], [6.974, 1.133, 5.204], [3.66, 2.061, 11.313], [6.045, 9.573, 6.549], [2.842, 8.384, 10.924], [5.433, 1.809, 7.091], [8.686, 4.574, 6.339], [-0.249, 3.988, 15.308], [9.353, 3.784, 16.614], [1.966, 1.871, 11.083], [1.196, 0.878, 8.344], [9.134, 1.221, 14.638], [10.424, 8.464, 5.922], [7.778, 2.431, 19.69], [5.608, 5.088, 17.451], [9.303, 5.209, 17.356], [6.488, 7.164, 15.63], [9.476, 1.102, 21.685], [2.454, 3.975, 19.37], [4.237, 7.941, 19.702], [-0.555, 2.829, 17.786], [4.118, 1.378, 17.94], [9.38, 4.06, 19.474], [9.425, 9.039, 19.326], [6.169, 8.759, 19.363], [5.976, 4.881, 23.073], [0.791, 2.499, 19.903], [4.227, 8.833, 23.438], [4.188, 2.57, 19.744], [4.228, 7.465, 21.967], [4.067, 3.961, 15.162], [2.472, 3.63, 21.487], [5.976, 6.348, 21.679], [9.479, 3.63, 21.49], [9.476, 4.879, 23.076], [2.474, 1.101, 21.682], [7.403, 1.048, 18.273], [4.223, 3.584, 23.438], [0.729, 8.829, 23.439], [6.91, 5.358, 15.056], [9.475, 6.349, 21.683], [6.044, 7.76, 17.605], [0.728, 3.583, 23.45], [0.725, 0.772, 23.5], [7.726, 0.776, 23.499], [9.89, 8.274, 17.511], [7.722, 6.027, 23.497], [5.983, 3.628, 21.49], [4.227, 0.774, 23.492], [4.378, 7.012, 15.768], [4.226, 2.215, 21.966], [5.983, 8.878, 21.484], [0.749, 1.168, 18.349], [0.725, 7.464, 21.964], [0.725, 6.026, 23.497], [7.727, 7.466, 21.965], [5.899, 4.045, 19.304], [7.678, 10.142, 19.634], [0.681, 7.688, 19.813], [2.16, 9.693, 14.582], [2.504, 7.87, 17.744], [9.476, 10.126, 23.07], [2.29, 8.946, 19.423], [0.577, 10.176, 19.676], [2.332, 2.668, 17.726], [2.478, 6.35, 21.683], [5.978, 10.13, 23.069], [9.478, 8.879, 21.483], [9.316, 0.301, 17.938], [5.84, 3.868, 15.828], [7.821, 7.704, 19.851], [0.725, 2.217, 21.974], [7.728, 2.219, 21.972], [2.475, 10.126, 23.069], [7.731, 3.584, 23.448], [4.229, 5.2, 19.587], [7.633, 4.947, 19.545], [2.475, 4.878, 23.074], [5.98, 1.1, 21.679], [8.432, 7.757, 15.243], [4.228, 6.026, 23.5], [7.729, 8.833, 23.44], [4.171, 6.595, 17.884], [2.475, 8.878, 21.482], [0.65, 5.023, 19.442], [6.816, 6.125, 11.107], [4.901, 10.232, 13.128], [0.753, 4.607, 13.042], [9.332, 3.526, 11.916], [5.564, 0.049, 18.476], [0.893, 7.432, 13.3], [2.151, 4.028, 15.866], [2.606, 7.672, 14.675], [2.593, 5.218, 17.674], [7.921, 7.659, 12.191], [9.514, 9.178, 13.042], [2.71, 0.249, 18.742], [0.037, 2.513, 13.637], [3.632, 0.773, 16.135], [5.712, 1.452, 12.248], [5.859, 2.569, 17.639], [9.967, 6.213, 14.627], [0.692, 6.549, 17.857], [9.432, 9.717, 15.91], [7.962, 2.982, 16.218]]}, "run_times": ["melt and quench of 2 cells with the learned potential PET-MAD, 64 runs (164 atoms): 2,737 to 4,659 s each on 4 vCPUs (AMD EPYC, Intel Xeon).", "r²SCAN relaxation, 128 runs (164 atoms): 130 to 1,307 s each on 16 vCPUs (AMD EPYC, Intel Xeon).", "HSE06 single point, 4 runs (164 atoms): 473 to 563 s each on 16 vCPUs (AMD EPYC)."]}